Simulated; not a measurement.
{"formula": "Sb2TeCl", "space_group": "R-3m", "property": "Mössbauer parameters", "of": {"nucleus": "121Sb"}, "method": {"name": "r²SCAN+rVV10", "program": "dft", "known_error": "In our tests its isomer shifts missed 16 measured ones by 0.5 mm/s on average, and its quadrupole couplings missed 83 measured ones of various elements, three of them Sb's, by 10% in the median."}, "notes": ["The parameters are for atoms at rest. Velocities are for the γ ray of 37.13 keV. The coupling is eQVzz, for the ground level's tabulated quadrupole moment Q of −543 mb (Stone, IAEA, INDC(NDS)-0833, 2021). A site's number counts its element's sites in the structure's order.", "The isomer shift is against InSb, from the density at the nucleus by a straight line that is fitted to the measured shifts of 16 sites. In our tests that line put InSb itself at +0.47 mm/s, and not at zero. How well it ranks similar crystals hasn't been tested.", "Spin–orbit coupling is left out, which can move the gradients at and beside Sb and Te. In our tests it moved some heavy elements' by next to nothing, and Bi's in Bi₂Se₃ by over half.", "The remaining notes are on the crystal's structure and ground state.", "Without spin–orbit coupling, a narrow gap in r²SCAN+rVV10 of a compound of Sb, Te, Hg or Tl can be too wide as well as too narrow."], "caution": "The crystal's structure or ground state is in some doubt; see the notes after the results.", "values": {"sites": {"Sb1": {"isomer_shift_mm_per_s": -7.8, "quadrupole_coupling_mm_per_s": 1.07, "Vzz_1e21_V_per_m2": -2.45, "asymmetry": 0, "Vzz_axis": "along c"}, "Sb2": {"isomer_shift_mm_per_s": -2.69, "quadrupole_coupling_mm_per_s": 4.58, "Vzz_1e21_V_per_m2": -10.4, "asymmetry": 0, "Vzz_axis": "along c"}}, "mean_isomer_shift_mm_per_s": -5.24}, "structure": {"cell": {"a": 4.172, "c": 51.402}, "sites": [["Sb", "6c", 0, 0, 0.0649], ["Sb", "6c", 0, 0, 0.182], ["Te", "6c", 0, 0, 0.3019], ["Cl", "6c", 0, 0, 0.4293]], "relaxed_in": "r²SCAN+rVV10", "starting_structure": "a calculated one, made by putting other elements into a structure from the Materials Project or the Crystallography Open Database and relaxing it with the learned potential PET-OMat"}, "ground_state": {"method": "r²SCAN+rVV10", "program": "dft", "energy_above_hull_meV_per_atom": 36, "magnetic_order": "none"}, "notes_on_the_results": {"notes": ["By Löwdin's projections, Sb1's valence shell holds 1.96 s and 2.47 p electrons, of which the p orbital along the axis of Vzz holds 0.83 electrons, and the two across it 0.82 each on average; Sb2's valence shell holds 1.82 s and 3.12 p electrons, of which the p orbital along the axis of Vzz holds 1.15 electrons, and the two across it 0.99 each on average. These counts move charge from anions to cations, so they compare only between sites with like neighbours, and to about 0.03 electron. In our tests an imbalance of under 0.2 electron followed the gradient poorly. In a few test crystals an s electron was worth about −19 mm/s of shift, and a p electron +1.", "The remaining notes are on the crystal's structure and ground state.", "The crystal's relaxation moved far from the starting structure.", "Spin–orbit coupling takes the ground state's density of states at the Fermi level from 0.00 to 0.04 per eV per atom."]}, "run_times": {"this_property": ["r²SCAN+rVV10 single point with electric field gradients (8 atoms, 196 k-points): 25 s on 4 vCPUs (Intel Xeon).", "r²SCAN+rVV10 single point (8 atoms, 196 k-points): 17 s on 4 vCPUs (Intel Xeon).", "Together these used 2.8 vCPU-minutes."]}}